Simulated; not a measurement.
{"formula": "GaAs", "space_group": "F-43m", "property": "point defect", "of": {"defect": "Cd on Ga's site"}, "method": {"name": "DD-RSH-CAM supercell at one k-point, with the atoms relaxed from where r²SCAN left them after a search in PBEsol, and corrected for its size, with r²SCAN's changes of energy in a larger supercell of 128 atoms", "program": "VASP 6.6.1, with our DFT code for the band gap and the permittivities, and pydefect 0.10.1 for the correction", "known_error": "Four deep acceptors' levels were 0.4 to 1.2 eV deeper than measured; those tests had no larger supercell and no relaxation in the hybrid. This method failed a later check on impurities of many sorts, though it would have passed without the cases in Ge. It missed 6 of 24 measured levels, and we allowed at most a fifth. With each missed one put at a band edge, it was off by 19% of the gap on average, and a guess of mid-gap by 28%. That leaves out 82 more, which it hadn't settled or hadn't been run for. Of the 17 in hosts other than Ge it missed 3, and was off by 14%, against that guess's 25%."}, "notes": ["Charges from +1 to −1 were calculated, in a supercell of 54 atoms whose images lie 12.0 Å apart. There, at one mean-value k-point, away from Γ, VASP relaxed eight defect structures with PBEsol, and then, with r²SCAN, the best at each charge that the defect held. A relaxation stops, often at its first step in the second functional, once it is predicted to gain under 4 meV more in the first or 8 meV in the second, and that gain is counted. One that runs out of steps may have up to 50 meV left. The size correction (after Kumagai and Oba) uses a static permittivity of 13.6.", "Only the nearest neighbours are listed, so longer bonds may be left out."], "caution": "Some of these results are doubtful; see the notes after them.", "values": {"host_band_gap_eV": 1.53, "stable_charges": [0, -1], "transition_levels": [{"charges": "0/-1", "above_valence_band_eV": null, "below_conduction_band_eV": null}]}, "structure": {"cell": {"a": 5.666}, "sites": [["Ga", "4a", 0, 0, 0], ["As", "4c", 0.25, 0.25, 0.25]], "relaxed_in": "r²SCAN", "starting_structure": "a measured one from the Crystallography Open Database"}, "ground_state": {"method": "r²SCAN", "program": "our DFT code", "energy_above_hull_meV_per_atom": 0, "magnetic_order": "none"}, "notes_on_the_results": {"notes": ["VASP then relaxed the perfect cell and two of the defect's structures in DD-RSH-CAM, on the same lattice. The perfect cell's atoms hardly moved. The valence-band top is the perfect cell's highest level, moved by r²SCAN's step from its k-point to the true top, and the gap of 1.5 eV is DD-RSH-CAM's by our DFT code. DD-RSH-CAM's share of exact exchange falls from 100% at short range to 9% at long range, which is the inverse of the crystal's electronic permittivity, and is half way between at 0.4 Å.", "A carrier is widely spread in the hybrid. In so small a cell its exchange with itself and the size correction then make its level too deep, so that isn't settled. In our tests such acceptors came out 0.15 to 0.35 eV deeper than measured.", "With r²SCAN, VASP also relaxed the states that are stable or nearly so in a larger supercell, of 128 atoms whose images lie 16.0 Å apart, and corrected them likewise. That changed their energies by −0.07 eV at −1. DD-RSH-CAM wasn't run in that cell, and its energies at those charges are given the same changes.", "As the Fermi level rises through the gap, the defect's charge goes from 0 to −1. (0/−1) isn't settled, and came out 0.26 eV above the valence-band top and 1.27 eV below the conduction-band bottom. No positive state was found to be stable in the gap.", "Counting from the valence-band top, the study from r²SCAN's energies, in HSE06's gap of 1.4 eV, has (0/−1) shallow, about 0.031 eV from the valence-band top by a hydrogen-like model.", "At a charge of −1, it has 4 As at 2.57 Å, where Ga had 4 As at 2.45 Å. At a charge of 0, with one unpaired electron and 42% of the atoms' spin on three As, it has 4 As at 2.56 to 2.61 Å, where Ga had 4 As at 2.45 Å.", "The defect's own relaxation in DD-RSH-CAM gained 0.02 eV at 0 and 0.00 eV at −1. At a charge of 0 a carrier has a wide orbital, which in so small a cell gains up to 0.15 eV too much by exchange with itself, so it may be bound that much less.", "The following capture's numbers are only for information, and aren't settled, since its level isn't. At a charge of 0 the defect can capture an electron from the conduction-band bottom, which frees 1.27 eV. The atoms then move, by 1.1 amu^½ Å in mass-weighted distance, and give 0.10 eV to phonons, so the emission peaks at 1.17 eV. Of that relaxation, 0.02 eV is the correction for the cell's size, mostly for the ions' polarisation beyond it. The motion and its forces are only those within the cell. They relax too little within the cell for the phonons' energy to be told from noise, but by a classical estimate the band is 0.17 eV wide at half its height at 300 K. As it came, that energy is 26 meV, for a Huang–Rhys factor of 3.7, which is only for information. The two states' parabolas cross 3.5 eV up, which is the classical barrier to capture without light. Any error in DD-RSH-CAM's gap passes into these energies.", "The functionals r²SCAN, HSE06 and DD-RSH-CAM agree that this defect can turn negative (an acceptor level), and that it is stable at a charge of 0 and −1. A level counts here however deep it is, and needn't dope the crystal. No level has a value in two of them. These results aren't independent: each hybrid starts from r²SCAN's structures and spins and tries no other charge, and r²SCAN takes HSE06's band edges.", "Across a series of dopants on Ga's site in this crystal, r²SCAN, HSE06 and DD-RSH-CAM mostly agree on the trend of the levels that all three give as values. Among 19 dopants, 142 pairs of those levels have the same charges and lie at least 5% of the gap apart in some functional, and all three put 128 of these pairs in the same order. That leaves out any level that one of them doesn't settle, on which they may agree less. On whether a dopant can turn positive, negative, both or neither anywhere in the gap, they agree for 26 of the 29 whose stable charges all three give.", "The remaining notes are on the crystal's structure and ground state.", "At its size, the gap in r²SCAN is typically 20 to 40% too narrow, by our tests, and can be under half the real one."]}, "run_times": {"this_property": ["Our DFT code, r²SCAN DFPT permittivity and Born charges with their ground state (2 atoms, 8×8×8 k-mesh, further k-points of its own for the field's response): 8 s on 4 vCPUs (Intel Xeon).", "Our DFT code, RPA@r²SCAN dielectric matrix at one q-point with its ground state (2 atoms, 2×2×2 k-mesh, 408 empty bands, 150 eV screening cutoff): 3 s on 4 vCPUs (Intel Xeon).", "Our DFT code, DD-RSH-CAM single point (2 atoms, 7×7×7 k-mesh): 7 s on 16 vCPUs (Intel Xeon).", "Our DFT code, DD-RSH-CAM's screened stand-in single point with band energies (2 atoms, 7×7×7 k-mesh, bands at 1 k-point): 9 s on 16 vCPUs (Intel Xeon).", "Our DFT code, r²SCAN single point (2 atoms, 6×6×6 k-mesh): 3 s on 4 vCPUs (AMD EPYC).", "Our DFT code, HSE06 single point with band energies (2 atoms, 7×7×7 k-mesh, bands at 1 k-point): 8 s on 16 vCPUs (AMD EPYC).", "Our DFT code, r²SCAN single point with band energies (2 atoms, 7×7×7 k-mesh, bands at 4 k-points): 4 s on 4 vCPUs (AMD EPYC).", "Our DFT code, r²SCAN DFPT Γ-point phonons, permittivity and Born charges with their ground state (2 atoms, 8×8×8 k-mesh, further k-points of its own for the field's response): 16 s on 4 vCPUs (Intel Xeon).", "pydefect, finite-size charge corrections, 11 runs: 2 s each on 4 vCPUs (AMD EPYC), summing to 22 s.", "Its runs, timed or not, include those on the perfect crystal, and the semilocal search for the defect's structures."]}}